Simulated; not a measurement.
{"material": "amorphous Ga₀.₉Si₀.₁O₁.₅₅ on monolayer MoS₂", "family": "amorphous insulators on monolayer channels", "design": {"channel": "MoS2", "host": "Ga", "guest": "Si", "share": 0.1, "nitrogen": 0}, "what": "one periodic stack of amorphous Ga₀.₉Si₀.₁O₁.₅₅ and monolayer MoS₂, with two interfaces", "formula": "Ga48Mo12H8O86S24Si5", "method": "A stack is periodic, with one perfect trigonal prismatic sheet of 12 formula units between the two faces of a film of the insulator. The film was melted and quenched alone by the learned potential PET-MAD, with every mass set to 25 u, and four hydrogens on each face, which extra anions balance (two H₂O in an oxide). Restraints kept it within 21 Å, the anions apart, and each hydrogen on an anion near its face. That potential, with D3's dispersion, laid the sheet on the film and set the stack's height. Then r²SCAN+rVV10 relaxed its atoms for up to about eight steps at Γ, and r²SCAN at one other k-point lined up the sheet and the film's middle by the potentials at their atoms. The insulator's edges are medians over 6 cells of the glass alone, which PET-MAD quenched and r²SCAN relaxed. They are from PBE0 with 1/ε∞ of exact exchange, in one snapshot of PET-MAD's zero-point and 300 K vibrations. The sheet is cut from the 2H crystal, as r²SCAN+rVV10 relaxes that. Its edges are the free sheet's in HSE06, each moved as spin–orbit coupling moves r²SCAN's. The code is our DFT code, but for the crystal, the spin–orbit shifts and the glass's ε∞, which are VASP's.", "check_against_measurements": {"summary": "This method failed its check, against 20 barriers for holes by photoemission on MoS₂ and WS₂ of one or more layers. A change of insulator was 1.31 eV off (root mean square), where 0.5 was allowed and predicting no change gives 1.28. The values were 1.0 eV off, and the worst, one each of TiO₂ and ZnO, 2.5 eV. Three changes of channel on silica were 0.95 eV off, against 0.57. Six conduction edges by internal photoemission were from 0.4 eV too low to 1.4 eV too high. These figures are from before hydrogen was tethered to the anions in the melt. The channel's gap, which the barrier for electrons subtracts, is unchecked, as are the density, the permittivity and the bonds.", "properties": {}}, "caveats": ["The barriers rest on the dipoles of the film's faces, which the potential and the assumed amount of hydrogen set, and the standard errors leave that out. The potential feels no long-range field, and nothing keeps a film unpolarised. So a stack's barriers are for the film's middle, between faces whose own can differ by 2 eV. An insulator that is grown on a sheet may meet it quite differently, and its screening of the sheet's gap isn't included.", "A stack has a gap if r²SCAN gives it over 0.3 eV at its one k-point. The others are averaged in, and the mean is unsound if they are the majority.", "By our own rule, a cell is partly crystallised if its cations' strongest Bragg peak is over half a perfect crystal's. Glassy ones have 0.15 to 0.4 of it, and some lie between.", "The hybrid's gaps of these glasses can miss those of real films by about 2 eV either way. Silica's is 9.9 eV against a measured 8.9 (Afanas'ev and Stesmans, 2000).", "The quick quench leaves defects in some films, such as molecules of water, or silicon with under four anions."], "this_stack": {"electron_barrier_ev": 0.49, "hole_barrier_ev": 2.585, "r2scan_gap_at_one_k_point_ev": 2.098}, "mean_of_all_stacks": {"electron_barrier_ev": 0.382, "hole_barrier_ev": 2.694, "percent_with_a_gap": 100.0}, "partly_crystallised": false, "strongest_bragg_peak_of_the_cations": 0.175, "closest_pair_across_without_hydrogen": {"atoms": "S–O", "angstrom": 2.74}, "hydrogens_on_no_anion": 0, "oxygens_with_two_or_more_hydrogens": 0, "silicons_with_under_four_anions": 0, "quench_ps": 15.0, "structure_from_learned_potential": {"lattice_angstrom": [[11.0, 0.0, 0.0], [-5.5, 9.526, 0.0], [0.0, 0.0, 24.486]], "sites_fractional": [["Mo", 0.1517, 0.6364, 0.0648], ["S", 0.8168, 0.2998, 0.003], ["S", 0.8189, 0.3014, 0.1275], ["Mo", 0.3173, 0.9685, 0.0648], ["S", 0.9851, 0.6366, 0.0019], ["S", 0.9857, 0.6369, 0.1287], ["Mo", 0.153, 0.1355, 0.0651], ["S", 0.8189, 0.802, 0.0008], ["S", 0.8176, 0.8019, 0.1279], ["Mo", 0.3185, 0.4693, 0.0647], ["S", 0.9867, 0.1352, 0.0017], ["S", 0.9851, 0.1345, 0.1283], ["Mo", 0.4832, 0.801, 0.0639], ["S", 0.1516, 0.4694, 0.0013], ["S", 0.1523, 0.4699, 0.1281], ["Mo", 0.4848, 0.3024, 0.0652], ["S", 0.1519, 0.969, 0.0012], ["S", 0.1517, 0.969, 0.1284], ["Mo", 0.6517, 0.6352, 0.0643], ["S", 0.3186, 0.3028, 0.0015], ["S", 0.319, 0.3039, 0.1288], ["Mo", 0.8179, 0.9677, 0.0644], ["S", 0.4847, 0.6345, 0.0007], ["S", 0.4854, 0.6361, 0.1278], ["Mo", 0.6497, 0.1332, 0.0651], ["S", 0.3167, 0.8024, 0.0008], ["S", 0.3177, 0.8027, 0.1279], ["Mo", 0.8185, 0.4696, 0.0652], ["S", 0.484, 0.1354, 0.0017], ["S", 0.4842, 0.135, 0.1289], ["Mo", 0.9853, 0.8029, 0.0649], ["S", 0.6519, 0.468, 0.0012], ["S", 0.6517, 0.4701, 0.1287], ["Mo", 0.9863, 0.3018, 0.0647], ["S", 0.6515, 0.969, 0.0006], ["S", 0.6491, 0.9654, 0.1275], ["Ga", 0.7401, 0.2286, 0.7525], ["O", 0.0547, 0.152, 0.2923], ["O", 0.5226, 0.0648, 0.2945], ["O", 0.0355, 0.1, 0.5105], ["O", 0.964, 0.8177, 0.4634], ["Ga", 0.4931, 0.2719, 0.7239], ["Ga", 0.9737, 0.1302, 0.8493], ["Si", 0.4997, 0.1902, 0.49], ["Ga", 0.161, 0.5765, 0.6632], ["Ga", 0.3447, 0.9294, 0.7144], ["Ga", 0.3772, 0.7224, 0.8076], ["O", 0.7831, 0.1013, 0.2317], ["O", 0.6954, 0.6762, 0.7586], ["Ga", 0.5325, 0.024, 0.826], ["O", 0.3675, 0.2633, 0.2668], ["O", 0.6247, 0.2436, 0.4444], ["O", 0.4722, 0.8513, 0.8676], ["Ga", 0.0753, 0.4069, 0.7914], ["O", 0.2429, 0.2896, 0.5948], ["O", 0.5025, 0.3058, 0.3679], ["Ga", 0.2947, 0.7253, 0.5131], ["O", 0.0647, 0.6091, 0.4023], ["O", 0.8335, 0.9172, 0.8293], ["O", 0.0712, 0.4289, 0.7162], ["O", 0.2456, 0.8254, 0.5595], ["Ga", 0.8453, 0.6183, 0.47], ["O", 0.3381, 0.0933, 0.7078], ["O", 0.6361, 0.7763, 0.6384], ["Si", 0.6596, 0.3553, 0.3955], ["O", 0.781, 0.8414, 0.2645], ["O", 0.8439, 0.9538, 0.7064], ["O", 0.0807, 0.0418, 0.8729], ["O", 0.9343, 0.8036, 0.5833], ["O", 0.3177, 0.7915, 0.4437], ["O", 0.1898, 0.7457, 0.7053], ["O", 0.1544, 0.5405, 0.5124], ["Ga", 0.7211, 0.1837, 0.2915], ["O", 0.466, 0.3837, 0.7758], ["O", 0.2707, 0.5706, 0.3821], ["O", 0.9069, 0.5843, 0.7309], ["Ga", 0.4962, 0.4091, 0.305], ["O", 0.0244, 0.6109, 0.6225], ["O", 0.3779, 0.2668, 0.8742], ["Ga", 0.5392, 0.2919, 0.843], ["Ga", 0.9778, 0.9044, 0.3955], ["O", 0.4159, 0.781, 0.241], ["Ga", 0.7629, 0.7243, 0.3199], ["O", 0.7117, 0.543, 0.6275], ["O", 0.6884, 0.3446, 0.7062], ["Si", 0.3657, 0.498, 0.3889], ["Ga", 0.5003, 0.58, 0.7521], ["O", 0.6846, 0.0474, 0.7851], ["O", 0.8704, 0.4531, 0.9036], ["Ga", 0.5646, 0.3681, 0.6036], ["Ga", 0.1066, 0.8018, 0.3012], ["Ga", 0.7866, 0.9603, 0.6301], ["Ga", 0.255, 0.1606, 0.6504], ["O", 0.5007, 0.5316, 0.5772], ["O", 0.072, 0.3962, 0.6148], ["Ga", 0.7007, 0.1905, 0.6269], ["O", 0.3492, 0.1476, 0.4638], ["O", 0.1463, 0.3286, 0.8404], ["O", 0.4769, 0.7945, 0.5412], ["O", 0.8034, 0.1867, 0.6873], ["Ga", 0.2052, 0.1055, 0.2854], ["Si", 0.0036, 0.0549, 0.7332], ["O", 0.4253, 0.5085, 0.4496], ["Ga", 0.9845, 0.8886, 0.8246], ["Ga", 0.0796, 0.6829, 0.7679], ["Ga", 0.8343, 0.4992, 0.6626], ["O", 0.9772, 0.1566, 0.7735], ["O", 0.9953, 0.3099, 0.4135], ["Ga", 0.9982, 0.2646, 0.6721], ["Ga", 0.7896, 0.5946, 0.7838], ["Ga", 0.8134, 0.4723, 0.2874], ["O", 0.9525, 0.2819, 0.5212], ["O", 0.7694, 0.8185, 0.3838], ["O", 0.9972, 0.6155, 0.2713], ["O", 0.8802, 0.3397, 0.804], ["Ga", 0.7043, 0.686, 0.5865], ["Ga", 0.3568, 0.4653, 0.6309], ["O", 0.9795, 0.0712, 0.4064], ["O", 0.9714, 0.717, 0.8212], ["O", 0.7021, 0.4723, 0.8417], ["Ga", 0.0707, 0.2394, 0.5648], ["O", 0.7937, 0.0903, 0.3351], ["O", 0.4969, 0.0633, 0.5235], ["Ga", 0.5231, 0.4962, 0.5046], ["O", 0.9047, 0.5012, 0.4975], ["O", 0.7289, 0.5163, 0.4135], ["Ga", 0.0592, 0.2272, 0.3624], ["Ga", 0.4765, 0.7864, 0.6201], ["O", 0.5229, 0.8457, 0.3644], ["O", 0.2551, 0.322, 0.3802], ["Ga", 0.3177, 0.1899, 0.3976], ["Ga", 0.9406, 0.9113, 0.5238], ["O", 0.4756, 0.5449, 0.339], ["O", 0.5504, 0.1881, 0.7824], ["Ga", 0.3904, 0.0043, 0.5895], ["O", 0.6901, 0.5402, 0.292], ["O", 0.1206, 0.1755, 0.6933], ["Ga", 0.6991, 0.9407, 0.3873], ["O", 0.7574, 0.3421, 0.3483], ["O", 0.8755, 0.1643, 0.8986], ["Ga", 0.0281, 0.4704, 0.4524], ["Ga", 0.8643, 0.0248, 0.2759], ["O", 0.9544, 0.7757, 0.3411], ["O", 0.3593, 0.5122, 0.7022], ["O", 0.8103, 0.3714, 0.6036], ["Ga", 0.7123, 0.888, 0.7692], ["O", 0.3653, 0.8953, 0.7872], ["Si", 0.233, 0.6963, 0.3929], ["O", 0.4357, 0.9189, 0.6502], ["Ga", 0.8076, 0.2728, 0.8765], ["O", 0.1716, 0.6059, 0.8063], ["Ga", 0.0943, 0.8012, 0.6], ["O", 0.5323, 0.1846, 0.6182], ["O", 0.0614, 0.958, 0.7573], ["O", 0.255, 0.7895, 0.3358], ["Ga", 0.3339, 0.3781, 0.8333], ["O", 0.6773, 0.0305, 0.5937], ["O", 0.6101, 0.1795, 0.8787], ["O", 0.4088, 0.5678, 0.822], ["O", 0.1852, 0.0401, 0.3602], ["O", 0.1752, 0.9446, 0.2536], ["O", 0.7107, 0.6241, 0.5133], ["O", 0.9503, 0.1203, 0.6179], ["O", 0.7696, 0.328, 0.2435], ["O", 0.5225, 0.7713, 0.7548], ["O", 0.3122, 0.6196, 0.6186], ["O", 0.433, 0.3326, 0.6592], ["O", 0.7332, 0.0233, 0.4581], ["O", 0.22, 0.0016, 0.611], ["Ga", 0.4415, 0.8655, 0.3056], ["O", 0.7661, 0.8788, 0.549], ["O", 0.5334, 0.3329, 0.5269], ["Ga", 0.9281, 0.1558, 0.4648], ["Ga", 0.9784, 0.4521, 0.5614], ["Ga", 0.6438, 0.9509, 0.5236], ["H", 0.4765, 0.0911, 0.2671], ["H", 0.4953, 0.77, 0.2323], ["H", 0.0339, 0.5902, 0.2402], ["H", 0.836, 0.179, 0.2071], ["H", 0.1834, 0.1013, 0.8737], ["H", 0.5398, 0.8398, 0.8887], ["H", 0.9647, 0.5177, 0.8916], ["H", 0.7776, 0.4784, 0.8689]]}, "structure_after_r2scan": {"lattice_angstrom": [[11.0, 0.0, 0.0], [-5.5, 9.526, 0.0], [0.0, 0.0, 24.486]], "sites_fractional": [["Mo", 0.1028, 0.5728, 0.0678], ["S", 0.7694, 0.2406, 0.0035], ["S", 0.7684, 0.2389, 0.1288], ["Mo", 0.269, 0.9059, 0.0674], ["S", 0.9374, 0.577, 0.0057], ["S", 0.9362, 0.5733, 0.132], ["Mo", 0.1035, 0.0728, 0.0676], ["S", 0.7702, 0.7395, 0.0036], ["S", 0.7678, 0.7392, 0.1315], ["Mo", 0.2689, 0.4056, 0.0673], ["S", 0.9372, 0.0719, 0.0037], ["S", 0.9365, 0.0723, 0.131], ["Mo", 0.4351, 0.7386, 0.0668], ["S", 0.1025, 0.4064, 0.0032], ["S", 0.1019, 0.4048, 0.1312], ["Mo", 0.4362, 0.2395, 0.0672], ["S", 0.1023, 0.9059, 0.0037], ["S", 0.1036, 0.9069, 0.1316], ["Mo", 0.6024, 0.5724, 0.0671], ["S", 0.2691, 0.2391, 0.0035], ["S", 0.27, 0.2396, 0.1313], ["Mo", 0.7694, 0.9057, 0.0671], ["S", 0.4354, 0.5717, 0.0031], ["S", 0.4356, 0.5726, 0.131], ["Mo", 0.6015, 0.0719, 0.0662], ["S", 0.268, 0.7388, 0.0033], ["S", 0.2691, 0.7391, 0.131], ["Mo", 0.7694, 0.4074, 0.0674], ["S", 0.4343, 0.0723, 0.003], ["S", 0.4365, 0.0726, 0.1311], ["Mo", 0.9365, 0.7413, 0.0685], ["S", 0.603, 0.4061, 0.0032], ["S", 0.6025, 0.4063, 0.1313], ["Mo", 0.9363, 0.2389, 0.0666], ["S", 0.6028, 0.9052, 0.0027], ["S", 0.6019, 0.9054, 0.1299], ["Ga", 0.7525, 0.2442, 0.7517], ["O", 0.0668, 0.1684, 0.2903], ["O", 0.5369, 0.0901, 0.2984], ["O", 0.0481, 0.1169, 0.5114], ["O", 0.9768, 0.8346, 0.4632], ["Ga", 0.5057, 0.2876, 0.7224], ["Ga", 0.9895, 0.1454, 0.848], ["Si", 0.5082, 0.2065, 0.4895], ["Ga", 0.169, 0.5888, 0.6619], ["Ga", 0.3567, 0.9447, 0.7126], ["Ga", 0.3896, 0.7355, 0.8063], ["O", 0.7692, 0.0946, 0.2342], ["O", 0.7107, 0.6916, 0.7588], ["Ga", 0.5427, 0.0358, 0.8241], ["O", 0.383, 0.2794, 0.2672], ["O", 0.6356, 0.2627, 0.4448], ["O", 0.4808, 0.864, 0.8661], ["Ga", 0.0869, 0.424, 0.7915], ["O", 0.2534, 0.3076, 0.5946], ["O", 0.5148, 0.3246, 0.3678], ["Ga", 0.3057, 0.7381, 0.5132], ["O", 0.0744, 0.623, 0.4006], ["O", 0.8488, 0.9326, 0.8284], ["O", 0.0869, 0.4432, 0.7158], ["O", 0.2569, 0.8364, 0.5605], ["Ga", 0.8571, 0.6359, 0.4689], ["O", 0.3506, 0.109, 0.7064], ["O", 0.6479, 0.793, 0.6383], ["Si", 0.6712, 0.3728, 0.3951], ["O", 0.8032, 0.8572, 0.2639], ["O", 0.8581, 0.9668, 0.7056], ["O", 0.098, 0.0589, 0.8713], ["O", 0.9486, 0.819, 0.5831], ["O", 0.3246, 0.8065, 0.4442], ["O", 0.1997, 0.7621, 0.7029], ["O", 0.1635, 0.5537, 0.5118], ["Ga", 0.7361, 0.2007, 0.2927], ["O", 0.4782, 0.3988, 0.7738], ["O", 0.285, 0.59, 0.3822], ["O", 0.9204, 0.5994, 0.7306], ["Ga", 0.5105, 0.4284, 0.3044], ["O", 0.0321, 0.6235, 0.6219], ["O", 0.3877, 0.2788, 0.8716], ["Ga", 0.5502, 0.3031, 0.8421], ["Ga", 0.9946, 0.9224, 0.395], ["O", 0.419, 0.8038, 0.2425], ["Ga", 0.7811, 0.7402, 0.3194], ["O", 0.7224, 0.5605, 0.6272], ["O", 0.7016, 0.3621, 0.7049], ["Si", 0.3757, 0.5127, 0.3879], ["Ga", 0.5164, 0.5964, 0.7513], ["O", 0.6975, 0.0622, 0.784], ["O", 0.8689, 0.4511, 0.9052], ["Ga", 0.5888, 0.3789, 0.6035], ["Ga", 0.1217, 0.82, 0.2996], ["Ga", 0.7991, 0.9757, 0.6301], ["Ga", 0.2696, 0.1776, 0.6484], ["O", 0.5116, 0.558, 0.5748], ["O", 0.0742, 0.408, 0.6144], ["Ga", 0.7159, 0.2049, 0.6258], ["O", 0.3597, 0.1684, 0.4627], ["O", 0.1588, 0.3439, 0.8387], ["O", 0.4889, 0.8105, 0.5408], ["O", 0.817, 0.2034, 0.6866], ["Ga", 0.2174, 0.124, 0.2843], ["Si", 0.0183, 0.0673, 0.7323], ["O", 0.4353, 0.5189, 0.4485], ["Ga", 0.9994, 0.9035, 0.8246], ["Ga", 0.0936, 0.7013, 0.7669], ["Ga", 0.8467, 0.5184, 0.6622], ["O", 0.9907, 0.1693, 0.7719], ["O", 0.0072, 0.326, 0.4136], ["Ga", 0.0123, 0.2776, 0.673], ["Ga", 0.8037, 0.6089, 0.7841], ["Ga", 0.8308, 0.4891, 0.2875], ["O", 0.9594, 0.295, 0.5215], ["O", 0.786, 0.8365, 0.3826], ["O", 0.0127, 0.6347, 0.2698], ["O", 0.8918, 0.3523, 0.8038], ["Ga", 0.7133, 0.7008, 0.5854], ["Ga", 0.3738, 0.4814, 0.6297], ["O", 0.9956, 0.0887, 0.4068], ["O", 0.985, 0.7315, 0.8208], ["O", 0.7134, 0.4835, 0.8408], ["Ga", 0.0804, 0.257, 0.5652], ["O", 0.8194, 0.1137, 0.3357], ["O", 0.5036, 0.0784, 0.5225], ["Ga", 0.5327, 0.5104, 0.5047], ["O", 0.9155, 0.5176, 0.4963], ["O", 0.7426, 0.535, 0.412], ["Ga", 0.063, 0.2402, 0.3606], ["Ga", 0.4854, 0.7962, 0.6199], ["O", 0.5417, 0.8733, 0.3645], ["O", 0.2626, 0.3383, 0.3782], ["Ga", 0.3285, 0.2097, 0.3962], ["Ga", 0.9564, 0.9284, 0.5243], ["O", 0.4874, 0.5617, 0.3386], ["O", 0.5634, 0.203, 0.7804], ["Ga", 0.4025, 0.0173, 0.5888], ["O", 0.7055, 0.5553, 0.2921], ["O", 0.1359, 0.1893, 0.6928], ["Ga", 0.7179, 0.9599, 0.3866], ["O", 0.769, 0.3576, 0.3485], ["O", 0.8899, 0.1754, 0.8978], ["Ga", 0.0388, 0.4866, 0.4515], ["Ga", 0.877, 0.0396, 0.2736], ["O", 0.9709, 0.7916, 0.3413], ["O", 0.3794, 0.5302, 0.7004], ["O", 0.8121, 0.387, 0.6011], ["Ga", 0.7272, 0.9038, 0.7689], ["O", 0.3775, 0.9089, 0.7847], ["Si", 0.2431, 0.7125, 0.3926], ["O", 0.4492, 0.9321, 0.6493], ["Ga", 0.8147, 0.277, 0.8759], ["O", 0.1851, 0.6225, 0.8043], ["Ga", 0.1074, 0.8164, 0.6005], ["O", 0.5452, 0.1938, 0.6189], ["O", 0.0754, 0.97, 0.7567], ["O", 0.268, 0.8087, 0.3365], ["Ga", 0.3459, 0.3922, 0.8311], ["O", 0.6946, 0.048, 0.5917], ["O", 0.6175, 0.1874, 0.8771], ["O", 0.421, 0.5818, 0.8206], ["O", 0.1972, 0.0573, 0.3593], ["O", 0.19, 0.9641, 0.2528], ["O", 0.7215, 0.6368, 0.5126], ["O", 0.9644, 0.1336, 0.6183], ["O", 0.7991, 0.3464, 0.2445], ["O", 0.5376, 0.7871, 0.7543], ["O", 0.3197, 0.6313, 0.6177], ["O", 0.4495, 0.3477, 0.6557], ["O", 0.7477, 0.0378, 0.458], ["O", 0.2333, 0.0179, 0.6093], ["Ga", 0.4546, 0.89, 0.3068], ["O", 0.7793, 0.8914, 0.5485], ["O", 0.542, 0.3472, 0.528], ["Ga", 0.9422, 0.1722, 0.4648], ["Ga", 0.9842, 0.4655, 0.5603], ["Ga", 0.6585, 0.9628, 0.523], ["H", 0.4896, 0.1202, 0.2727], ["H", 0.5036, 0.8282, 0.2225], ["H", 0.0408, 0.6122, 0.2355], ["H", 0.8043, 0.1576, 0.203], ["H", 0.201, 0.1188, 0.8725], ["H", 0.543, 0.8529, 0.8908], ["H", 0.9676, 0.517, 0.9006], ["H", 0.7857, 0.4866, 0.8687]]}, "definitions": "The barrier for holes is the channel's valence edge less the insulator's, and that for electrons is the insulator's conduction edge less the channel's. By our own rule, the glass's valence edge passes over one filled level for every 20 anions, which in oxides usually puts it 0.2 to 0.7 eV under the highest, and with nitrogen can put it further. Its conduction edge passes over up to as many empty levels that are spread over fewer than ten atoms.", "run_times": ["r²SCAN and HSE06 on the channel in our DFT code, 2 runs (3 to 12 atoms): 8 to 30 s each on 16 vCPUs (AMD EPYC, Intel Xeon).", "melt, quench and vibrations of the glass with PET-MAD, 6 runs (125 atoms): 2,671 to 3,158 s each on 4 vCPUs (AMD EPYC).", "r²SCAN relaxation of the glass in our DFT code, 6 runs (125 atoms): 157 to 601 s each on 16 vCPUs (AMD EPYC, Intel Xeon).", "levels of the glass in our DFT code, once with HSE06 and twice with dielectric-dependent PBE0, 6 runs (125 atoms): 372 to 672 s each on 16 vCPUs (AMD EPYC).", "melt and quench of the film with PET-MAD, 16 runs (147 atoms): 2,360 to 4,564 s each on 4 vCPUs (AMD EPYC).", "relaxation of the sheet on the film with PET-MAD and D3, 16 runs (183 atoms): 611 to 953 s each on 4 vCPUs (AMD EPYC).", "r²SCAN+rVV10 relaxation of the stack in our DFT code, 16 runs (183 atoms): 59 to 314 s each on 16 vCPUs (AMD EPYC)."]}